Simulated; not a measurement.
{"formula": "NiCo2FeSe6", "space_group": "R3", "property": "magnetocrystalline anisotropy and orbital moments", "method": {"name": "r²SCAN with spin–orbit coupling, in the projected form, by second variation, summed by tetrahedra", "program": "dft", "known_error": "On 20 ferromagnetic metals in our tests, given their measured structures and orders, it had the measured easy direction for 16 and the anisotropy constant within a factor of two for 10, but another order can reverse its sign. r²SCAN has no unique form for spins that can tilt. On 60 random magnets with small cells, in the DFT code but with smearing, older PAW data and coarser k-meshes, the spin–orbit part in its multicollinear form, which we trust less, differed from the projected form's by a median of 21%, and had the other sign for 6. In the projected form, second variation came within 10% of self-consistent runs for 56 of the 58 of those that had both."}, "notes": ["These values belong to the calculated collinear order, which may well not be the real one, and another order would have others.", "The anisotropy field is 2K/M, the magnetic hardness is √(K/μ₀M²), and the bound on the energy product is for a coercivity as large as that field.", "The anisotropy is for 0 K, and includes the dipolar energy. We haven't tested the orbital moments against measurements.", "An element's sites are numbered as they come in the structure.", "The remaining notes are on the crystal's structure and ground state.", "Without a U, r²SCAN can turn an insulating sulfide or selenide with moments into a metal, as r²SCAN did GaV₄S₈ in our tests, though most such metals had no gap in HSE06 either.", "r²SCAN can give a metal moments that are too large, or that the real one lacks, and can choose the wrong order."], "caution": "The crystal's structure or ground state is in some doubt; see the notes after the results.", "values": {"anisotropy_constant_MJ_per_m3": 0.62, "anisotropy_energy_meV_per_magnetic_atom": 0.16, "easy_axis": "c", "direction_is_clear_of_the_k_point_error": true, "anisotropy_field_T": 7.6, "magnetic_hardness_parameter": 4.28, "bound_on_the_energy_product_kJ_per_m3": 8, "spin_magnetisation_T": 0.21, "orbital_moments_μB": {"spins along c": {"Ni": 0.029, "Co1": 0.018, "Co2": 0.019, "Fe": 0.075, "Se1": 0.006, "Se2": 0.005}, "spins along a": {"Ni": 0.031, "Co1": 0.018, "Co2": 0.022, "Fe": 0.063, "Se1": 0.004, "Se2": 0.005}}}, "structure": {"cell": {"a": 6.148, "c": 15.624}, "sites": [["Ni", "3a", 0, 0, 0], ["Co", "3a", 0, 0, 0.1933], ["Co", "3a", 0, 0, 0.6917], ["Fe", "3a", 0, 0, 0.5025], ["Se", "9b", -0.0031, 0.3092, 0.0964], ["Se", "9b", 0.0224, 0.6703, 0.2628]], "relaxed_in": "r²SCAN", "starting_structure": "a calculated one from the Alexandria database"}, "ground_state": {"method": "r²SCAN", "program": "dft", "energy_above_hull_meV_per_atom": 107, "magnetic_order": "ferromagnetic", "kind_of_order_is_decided_in_this_method": false}, "notes_on_the_results": {"notes": ["Spin–orbit coupling is added to the collinear state by second variation. In r²SCAN the spin moments within atomic spheres are Ni 0.54, Co1 0.42, Co2 0.50, Fe 1.97, Se1 −0.05, Se2 −0.05 μB. The magnetic atoms are taken to be those of Ni, Co1, Co2 and Fe.", "The easy axis is c. Spins at right angles to it, along a, cost 0.165 meV per magnetic atom more, so K = 0.62 MJ/m³, to within about 0.04 from the k-points and how they are summed.", "In meV per magnetic atom, the energy along a less that along c is made of +0.165 from spin–orbit coupling in second variation with smearing, −0.001 from removing the smearing and +0.001 from the dipolar fields between the atoms (without a sample's shape). Half the change in each element's spin–orbit energy is Ni −0.015, Co −0.006, Fe +0.060, Se +0.127. That splits what two elements cause together equally between them, and would add up to the first part if second order were exact.", "Orbital moments are means over a site's atoms, projected on orthogonalised (Löwdin) atomic orbitals, in second variation, and positive where parallel to the atom's spin.", "The dipolar part is summed over the spin density of the run without spin–orbit coupling. It leaves out each atom's field on itself, taking an atom to be all the points that lie nearest to it.", "In its projected form, r²SCAN sees the spin density only along the direction that is being tested, so a tilt of the spins away from that direction has no exchange field.", "The finest k-mesh has 5,832 points. The directions' energies are summed on it by tetrahedra, which have no smearing but converge more slowly with the k-mesh. The density, the spin and orbital moments and the elements' shares have a Gaussian smearing of 0.1 eV. The PAW data and the cutoff, of 561 eV, are the defaults of the DFT code.", "The remaining notes are on the crystal's structure and ground state.", "The search of magnetic orders also led to another form, with space group P1 and 17.40 Å³ per atom, which is 4 meV per atom lower.", "The magnetic order is undecided, since the lowest states are too close to rank with confidence.", "The Ni, Co and Fe ions lie on a symmetry axis and, by a rough count from the net moment, may have their d level partly filled. Uniform strains that split it led to no clearly lower state, but no run started from a Jahn–Teller distortion that alternates from ion to ion. So r²SCAN could have missed a gap that needs such a distortion, or an order of the orbitals or charges."]}, "run_times": {"this_property": ["r²SCAN single point (10 atoms, 6×6×6 k-mesh, spin-polarised): 2.1 min on 4 vCPUs (Intel Xeon).", "NumPy and SciPy, dipolar sum over the spin density: 14 s on 4 vCPUs (Intel Xeon).", "r²SCAN single point with force-theorem magnetic anisotropy, continued from the converged state, 2 runs (10 atoms, 6×6×6 k-mesh, spin-polarised): 14 min (12×12×12 k-mesh for the non-self-consistent bands) and 29 min (18×18×18 k-mesh for the non-self-consistent bands) on 4 vCPUs (Intel Xeon).", "Together these used 3.0 vCPU-hours."]}}